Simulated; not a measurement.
{"formula": "CrRuRhGa", "space_group": "F-43m", "property": "magnetic moments under pressure", "method": {"name": "r²SCAN, from cells of slightly less and more volume with the shape and atoms relaxed, at 0 K", "program": "dft", "known_error": "In our tests of r²SCAN on three strongly magnetic metals, the net moment's fall with pressure was within 12% of the measured one in two of them, but three times too small in YFe₂, and in 29 crystals whose d ln m/d ln V was 1 or more, another meta-GGA found no magnetic order in half, and typically differed by a factor of two in the rest."}, "notes": ["The remaining notes are on the crystal's structure and ground state.", "r²SCAN can give a metal moments that are too large, or that the real one lacks, and can choose the wrong order."], "structure": {"cell": {"a": 5.98}, "sites": [["Cr", "4a", 0, 0, 0], ["Ru", "4c", 0.25, 0.25, 0.25], ["Rh", "4d", 0.75, 0.75, 0.75], ["Ga", "4b", 0.5, 0.5, 0.5]], "relaxed_in": "r²SCAN", "starting_structure": "a calculated one from the Alexandria database"}, "values": {"log_moment_slope_with_log_volume": 1.06, "hydrostatic_bulk_modulus_GPa": 227}, "ground_state": {"method": "r²SCAN", "program": "dft", "energy_above_hull_meV_per_atom": 0, "magnetic_order": "antiferromagnetic"}, "notes_on_the_results": {"notes": ["With 2% less and more volume (steps of 0.02 in ln V), and the shape and atoms relaxed, in the same magnetic order, the pressure changes by +4.78 and −4.32 GPa, which is a bulk modulus of 227 GPa.", "The integral of the spin density's size, which is 0.72 μB per atom, changes by −2.07% when squeezed and by +2.16% when stretched, so d ln m/d ln V is 1.06."]}, "run_times": {"this_property": ["r²SCAN relaxation in a fixed cell, 5 runs (16 atoms, 432 k-points, spin-polarised, 1 step): 25 s to 1.8 min each on 16 vCPUs, summing to 4.1 min."]}}